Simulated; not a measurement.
{"formula": "ScAl2", "space_group": "Fd-3m", "property": "relaxed structure and ground state", "method": {"name": "revPBE", "program": "dft", "in_general": "The crystal is relaxed with density functional theory in a plane-wave PAW code, using revPBE, a GGA functional, with spin. DFT starts from a learned potential's guess (PET-MAD or PET-OMat) where that lies near the starting structure, and from the starting structure too where the guess goes far. A few collinear magnetic orders are tried wherever a moment survives, and the relaxation keeps the starting symmetry unless such an order lowers it. All this is at 0 K, for perfectly ordered crystals, without zero-point energy, spin–orbit coupling, a Hubbard U or long-range dispersion forces."}, "structure": {"origin_choice": 2, "cell": {"a": 7.633}, "sites": [["Sc", "8a", 0.125, 0.125, 0.125], ["Al", "16d", 0.5, 0.5, 0.5]], "relaxed_in": "revPBE", "starting_structure": "a calculated one from the Materials Project", "before_relaxation": {"space_group": "Fd-3m", "origin_choice": 2, "cell": {"a": 7.555}, "sites": [["Sc", "8a", 0.125, 0.125, 0.125], ["Al", "16d", 0.5, 0.5, 0.5]]}}, "values": {"volume_Å3_per_atom": 18.53, "density_g_per_cm3": 2.95, "formation_energy_eV_per_atom": -0.478, "band_gap_eV": 0.0, "magnetic_order": "none"}, "notes_on_the_results": {"notes": ["Relaxed ScAl₂: space group Fd-3m, 6 atoms in the primitive cell, 18.53 Å³ per atom, 2.95 g/cm³", "Neighbours: Sc has 12 Al at 3.16 Å and 4 Sc at 3.31 Å. Al has 6 Al at 2.70 Å and 6 Sc at 3.16 Å [icosahedron].", "Formation energy: −0.478 eV per atom, from hcp Sc (space group P6_3/mmc, ferromagnetic in revPBE, unlike the real metal) and fcc Al (space group Fm-3m).", "Magnetism: no moments. No lower state came from starting with parallel or opposed spins.", "Band gap (revPBE): none, so it is a metal. The density of states at the Fermi level, averaged over about 0.1 eV, is 0.64 per eV per atom."]}, "run_times": {"this_calculation": ["revPBE single point, 12 runs: from 3 s (6 atoms, 432 k-points, light settings) to 9 s (12 atoms, 216 k-points, spin-polarised, light settings) on 4 vCPUs, summing to 65 s.", "revPBE relaxation (6 atoms, 7×7×7 k-mesh, 5 steps): 6 s on 4 vCPUs (Intel Xeon).", "revPBE single point with band energies (6 atoms, 432 k-points, bands at 72 k-points): 6 s on 4 vCPUs (Intel Xeon).", "Together these used 5.1 vCPU-minutes."]}}